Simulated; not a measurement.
{"formula": "Sm3TbO6", "space_group": "R-3", "property": "effective masses", "method": {"name": "r²SCAN without spin–orbit coupling or phonons, as the bare bands' conductivity masses, averaged over each edge's carriers at 300 K", "program": "Our DFT code and BoltzTraP2 26.3.1"}, "notes": ["A carrier's mass is the harmonic mean over directions.", "The distance to the next band is the least at one k-point, among the states within 0.1 eV of the edge.", "Real 4f levels, which are left out, can lie within the gap, and then take the place of a band edge.", "The remaining notes are on the crystal's structure and ground state.", "Sm and Tb are calculated as trivalent, with their 4f electrons held in the core, so those moments and levels are left out. Their PAW files are pslibrary's, regenerated with an added f projector that was set by agreement with VASP.", "The gap in r²SCAN is usually too narrow, unless a real 4f level lies inside it."], "caution": "Some of these results are doubtful; see the notes after them.", "structure": {"cell": {"a": 9.836, "c": 11.514}, "sites": [["Sm", "18f", 0.0386, 0.2657, 0.2095], ["Tb", "3a", 0, 0, 0], ["Tb", "3b", 0, 0, 0.5], ["O", "18f", 0.0269, 0.2167, 0.4042], ["O", "18f", 0.0279, 0.1865, 0.8722]], "relaxed_in": "r²SCAN", "starting_structure": "a calculated one from the Alexandria database"}, "values": {"electron_mass_mₑ": 0.48, "electron_masses_by_direction_mₑ": {"in the ab plane": 0.5, "along c": 0.43}, "electron_density_of_states_mass_mₑ": 0.47, "effective_density_of_conduction_states_at_300_K_per_cm3": 8.1e+18, "conduction_bottom_at": "Γ", "distance_to_the_next_conduction_band_eV": 0.57, "hole_mass_mₑ": 5.6, "hole_masses_by_direction_mₑ": {"in the ab plane": 4.3, "along c": 16}, "hole_density_of_states_mass_mₑ": 11, "effective_density_of_valence_states_at_300_K_per_cm3": 9.2e+20, "valence_top_at": "Γ", "distance_to_the_next_valence_band_eV": 0.0}, "ground_state": {"method": "r²SCAN", "program": "our DFT code", "energy_above_hull_meV_per_atom": 10, "magnetic_order_without_4f_moments": "none"}, "notes_on_the_results": {"notes": ["Two bands meet at the valence top, to within 5 meV.", "The remaining notes are on the crystal's structure and ground state.", "Sm's empty 4f level may really lie below the conduction band, and narrow the gap. Tb's filled 4f level can really lie above the anions' bands, and narrow the gap greatly."], "on_the_method": {"known_error": "We have no test on bands as narrow as its holes', whose masses depend strongly on the functional, and whose real carriers often hop as small polarons."}}, "run_times": {"this_property": ["Our DFT code, r²SCAN single point with band energies, 5 runs (20 atoms, 32 k-points): from 17 s to 41 s (both of those: bands at 320 k-points) on 16 vCPUs (Intel Xeon), summing to 2.2 min.", "Our DFT code, r²SCAN single point with band energies (20 atoms, 32 k-points, bands at 1 k-point): 17 s on 4 vCPUs (Intel Xeon).", "BoltzTraP2, band interpolation and Boltzmann transport (20 atoms, 9 bands, 540 irreducible k-points): 6 s on 4 vCPUs (AMD EPYC).", "Together these used 38 vCPU-minutes."]}}